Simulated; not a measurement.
{"material": "amorphous As₅Se₈₆Te₉", "nominal_atomic_percent": {"As": 5.0, "Se": 86.0, "Te": 9.0}, "how_its_cells_were_made": "A learned potential (a NEP) cooled 6 melts of about 100 atoms (starting temperature 1200 K) at 0.7 K/ps, under 0.3 GPa, and another, PET-MAD, annealed them. VASP, in r²SCAN+rVV10 without spin, then relaxed each glass's atoms and volume at 0 K. The melts were cooled under a load, which was chosen to bring six trial glasses near their measured densities. So fast a quench leaves more disorder than a real glass has, and the composition may really crystallise or unmix.", "cells": 6, "density": {"method": "The volume that VASP's r²SCAN+rVV10 gave after the learned potential's quench.", "known_error": "It was about 4% under the measured density in 32 chalcogenide glasses and films.", "g_per_cm3": 4.37}, "thermal_conductivity": {"method": "Calculated by the harmonic theory of Allen and Feldman, in r²SCAN+rVV10 without spin, by our plane-wave PAW DFT code. That relaxed each cell's atoms again at its volume, to 0.003 eV/Å, and found its force constants by perturbation theory, at 300 eV and Γ. They were interpolated to 4×4×4 wavevectors, with the long-ranged forces of the Born charges. A mode's diffusivity sums its couplings to the others by the heat flux, and we gave that sum's delta function a Gaussian's standard deviation of 0.31 to 0.34 meV, which is four spacings of the lower half of the modes. The modes have Bose–Einstein statistics, and the structure is frozen at every temperature. Anharmonicity, the long free paths of sound waves, any electrons' heat and a film's interfaces are left out.", "known_error": "It usually reads low, and it failed its check on changes. For about 35 chalcogenide glasses and films at room temperature, it gave a median of about 0.75 of the measured value, and 0.6 to 1.15 for eight in ten. Most bulk selenides read about 0.7, as did Ge₂Sb₂Te₅, the best-measured film, while one laboratory's films and two Te-rich glasses mostly read high. It followed the changes among bulk Ge–Ga–Se glasses, but among like tellurides it did worse than assuming none. Other temperatures are unchecked, and many such glasses soften or crystallise below 600 K.", "numerical_tests": "In tests on about ten chalcogenide cells, another k-point moved the value at 300 K by up to 4%, and the recommended 500 eV by about 1% at most. Leaving out the Born charges' forces lowered it by 2 to 6%. VASP's force constants, with our own sum, gave 7% more in one cell. Twice the atoms moved GeSe₂'s by −1 ± 3%.", "cautions": ["Some of these results are doubtful; see the notes after them."], "at_300_k_w_per_m_k": 0.135, "its_standard_error_over_the_cells": 0.002, "by_cell_at_300_k_w_per_m_k": {"1": 0.141, "2": 0.131, "3": 0.129, "4": 0.142, "5": 0.135, "6": 0.13}, "thermal_diffusivity_at_300_k_mm2_per_s": 0.107, "by_temperature_w_per_m_k": {"100 K": 0.126, "150 K": 0.131, "200 K": 0.133, "250 K": 0.134, "300 K": 0.135, "400 K": 0.135, "500 K": 0.136, "600 K": 0.136}, "notes_on_the_results": {"cautions": ["In cell 6, some interpolated modes away from Γ are imaginary, and are left out."]}}, "minimum_thermal_conductivity": {"method": "Cahill and Pohl's formula, for comparison, with the speeds of sound from Voigt's averages of VASP's r²SCAN+rVV10 elastic constants. For those a learned potential proposed how the ions follow a strain.", "known_error": "It reads high. For about 35 chalcogenides, the value at 300 K was a median 1.3 times the measured one, and 1.1 to 2.1 for eight in ten. Such cells' Young's moduli average about 14% under the measured ones, so the speeds are probably a little low.", "longitudinal_and_transverse_speeds_km_per_s": [1.98, 1.05], "at_300_k_w_per_m_k": 0.23, "at_high_temperature_w_per_m_k": 0.23}, "thermodynamics": {"method": "Our harmonic sums over the same r²SCAN+rVV10 modes of our DFT code, at constant volume.", "known_error": "They weren't checked against measurements. They leave out anharmonicity, expansion, the glass transition and the configurational entropy.", "heat_capacity_j_per_g_k": {"100 K": 0.222, "150 K": 0.257, "200 K": 0.274, "250 K": 0.282, "300 K": 0.287, "400 K": 0.293, "500 K": 0.295, "600 K": 0.297}, "vibrational_entropy_at_300_k_j_per_k_and_mole_of_atoms": 45.5, "zero_point_energy_mev_per_atom": 23.4}, "vibrations": {"method": "Our sums over the same harmonic r²SCAN+rVV10 modes and Allen–Feldman diffusivities of our DFT code, with the cells pooled. A participation ratio is 1 where all atoms share a mode's energy equally.", "known_error": "They weren't checked against measurements. In four cells of various glasses, VASP's wavenumbers agreed within about 5 cm⁻¹ (root mean square). So small a cell describes the lowest band poorly, and overstates a localised mode's participation ratio.", "columns": ["per cent of the modes", "their mean diffusivity in mm²/s", "per cent of the conductivity at 300 K", "their mean participation ratio at Γ", "per cent of the infrared intensity at Γ, by the Born charges of every cell"], "by_wavenumber_per_cm": {"0 to 20": [4.5, 0.371, 16.1, 0.41, 0.6], "20 to 40": [12.3, 0.245, 29.2, 0.51, 2.7], "40 to 60": [13.2, 0.172, 21.9, 0.49, 4.7], "60 to 80": [10.9, 0.124, 13.1, 0.44, 7.0], "80 to 100": [9.4, 0.092, 8.3, 0.37, 8.1], "100 to 120": [8.7, 0.064, 5.3, 0.3, 9.4], "120 to 140": [6.3, 0.032, 1.9, 0.19, 5.1], "140 to 160": [1.5, 0.005, 0.1, 0.06, 3.5], "160 to 180": [0.9, 0.014, 0.1, 0.04, 6.1], "180 to 200": [2.8, 0.006, 0.2, 0.05, 8.7], "200 to 220": [5.7, 0.016, 0.8, 0.11, 10.7], "220 to 240": [7.8, 0.022, 1.5, 0.15, 14.3], "240 to 260": [8.2, 0.015, 1.1, 0.12, 10.4], "260 to 280": [6.8, 0.008, 0.5, 0.09, 6.7], "280 to 300": [1.1, 0.001, 0.0, 0.03, 1.7], "300 to 320": [0.1, 0.0, 0.0, 0.02, 0.1], "340 to 360": [0.1, 0.0, 0.0, 0.02, 0.2]}}, "dielectric_response": {"method": "Perturbation theory in r²SCAN+rVV10 by our DFT code, on one shifted k-point, with the ions' part from the harmonic modes at Γ. One soft mode can dominate that part in a cell, so these are medians over every cell.", "known_error": "These weren't checked against measurements, and defect levels in a quenched cell's gap can inflate them. In 99 chalcogenide cells the electronic constant was a median 6% above that of a method in VASP, and the static one 9%. In cells 4 and 6, the program warned that the k-points may be too few for this response.", "electronic_dielectric_constant": 8.55, "static_dielectric_constant": 11.8, "mean_born_charges_e": {"As": 1.64, "Se": -0.19, "Te": 0.9}}, "run_times": ["r²SCAN+rVV10 relaxation, perturbation theory with a field and Allen–Feldman sums in our DFT code, 6 runs (97 to 102 atoms): 1,255 to 3,248 s each on 16 vCPUs (AMD EPYC)."]}